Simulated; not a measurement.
{"step": "cyclo[CCCH2CH2CHCHCH2CH2]* + O* → cyclo[CCCH2CH2CHCHCH2CH]* + OH*", "face": "Ru(0001)", "about": "Part of a network of reactions for the thermal atomic layer deposition of Ru on itself. The slab was cut from the crystal at rev-vdW-DF2's lattice (a = 2.711, c = 4.276 Å), and is 6.4 Å thick, with its lowest 50% of atoms held. In rev-vdW-DF2's tests of this slab with Cl, CO and an adatom, a finer k-mesh than the energies' moved an energy of adsorption by up to 0.01 eV (0.5%), a wider cell (where the site was the same) by 0.01 eV (0.6%), and more held layers by 0.07 eV (3.3%), where the percentages are of those energies' mean size.", "method": "Plane-wave PAW DFT in our DFT code. rev-vdW-DF2 made the structures and vibrations, from starts that learned potentials proposed, and r²SCAN+rVV10, optB88-vdW and RPBE are single points on those structures. optB88-vdW is close kin to rev-vdW-DF2, so their agreement shows little, and RPBE has no dispersion, so it binds large fragments too weakly. A star marks what is adsorbed. Each fragment is alone in its cell on a clean face, where a film that grows is crowded and rough. Energies are electronic, with no zero-point energy unless they say so. The slab is Ru64, with its lowest 32 atoms held, in a cell of 1.02 nm² by 25 Å, with a dipole correction. Its k-mesh is 2×2 shifted for structures and 3×3 shifted for energies, which are extrapolated from a Gaussian smearing of 0.2 eV. Each energy had a search for lower electronic states. rev-vdW-DF2's also tested for a magnet, and the other methods have spin only where it found one. Wavenumbers are with the slab held still, so by the reduced mass the stretch of a bond to one of its atoms is too low, by up to about half where that atom is much the lighter. Reactants and products are each at their lowest found, and apart, from runs that aren't among those timed here. Atoms count as bonded within 1.22 times the sum of their covalent radii plus 0.1 Å, and hollows of different stacking aren't told apart.", "search": "The learned potential PET-MAD began 18 scans and 40 guesses with the bonds half made, and refined the lowest, which it also tried at 24 other places. Another learned potential climbed from 32 copies of the lowest tops. DFT tried 1 of the lowest paths, and a lower one may exist. Moves between sites and conformers are taken to be faster than the step. One calculator jumped between all these structures, which is the likely cause of any warning on its trajectory's energy.", "known_errors": ["Against 15 barriers of small molecules on Ru, Rh, Ir and NiAl, derived from measurements (three are those of functionals that match molecular beams, one of them RPBE), the mean absolute error was 0.41 eV (46% of the mean size) in rev-vdW-DF2, 0.50 (55%) in r²SCAN+rVV10, 0.35 (39%) in optB88-vdW and 0.16 (18%) in RPBE. On average rev-vdW-DF2 put the 7 from the gas 0.56 eV (77%) too low, the 5 splittings on the surface 0.29 eV (31%) too low and the 3 recombinations 0.28 eV (22%) too high. In rev-vdW-DF2, 29 differences between them of over 0.2 eV (0.87 on average) were 58% off, and 86% had the right sign. So rev-vdW-DF2 missed our pass mark (0.2 eV and 25%, with differences under 50% off and 85% right in sign). RPBE met it. Trends between faces are barely tested. No measured case had a halogen, a precursor or a large ligand, or was on Mo or a silicide.", "A random 162 steps were searched again on PET-MAD alone, about three times as hard and from another seed. In rev-vdW-DF2 its top was over 0.1 eV lower (about 14% of a typical barrier) in 24, and that much higher in 11. Only 10 of the lower ones were converged saddles that lead to the products, and those were at most 0.5 eV lower.", "As a test of the program alone, VASP made r²SCAN+rVV10 single points on the same structures for 1099 steps of smaller fragments without spin. Its barriers differed from our DFT code's by a mean 0.004 eV (0.6% of their mean size), and by at most 0.03."], "outcome": "The top is a saddle that was converged on DFT's forces, with a negative curvature along its mode. DFT relaxations from its two sides gave the structures before and after it. Those could stop at 0.05 eV/Å, so either may be a shelf and no true minimum.", "top_above_the_reactants_eV": {"rev-vdW-DF2": 1.41, "r²SCAN+rVV10": 1.58, "optB88-vdW": 1.54, "RPBE": 1.57, "range": "0.17 eV, 11% of their mean size (0.17 eV without RPBE)"}, "reaction_energy_eV": {"rev-vdW-DF2": 0.39, "r²SCAN+rVV10": 0.45, "optB88-vdW": 0.49, "RPBE": 0.53, "range": "0.14 eV, 30% of their mean size (0.10 eV without RPBE)", "signs": "agree"}, "rates": {"about": "By transition-state theory, at kT/h over the highest in free energy of the top and the two sides, with no tunnelling, diffusion or count of equivalent paths. Where two fragments meet, a constant is per site, and is to be multiplied by both coverages. The adsorbate's atoms vibrate harmonically on a rigid slab, with imaginary modes and those under 50 cm⁻¹ raised to that, which understates the entropy of what is loosely bound.", "°C": [200, 300, 400], "forward": {"rev-vdW-DF2_zero_point_change_to_the_top_eV": -0.18, "rev-vdW-DF2_prefactor_over_the_top_at_300_°C_per_s": "4.1e+12", "log10_rate_constant_per_s": {"rev-vdW-DF2": [-0.6, 1.7, 3.4], "r²SCAN+rVV10": [-2.4, 0.3, 2.2], "optB88-vdW": [-1.9, 0.7, 2.5], "RPBE": [-2.3, 0.4, 2.3], "range": [1.8, 1.4, 1.2], "range_without_RPBE": [1.8, 1.4, 1.2]}}, "backward": {"rev-vdW-DF2_zero_point_change_to_the_top_eV": -0.11, "rev-vdW-DF2_prefactor_over_the_top_at_300_°C_per_s": "3.0e+12", "log10_rate_constant_per_s": {"rev-vdW-DF2": [2.8, 4.5, 5.7], "r²SCAN+rVV10": [1.6, 3.5, 4.8], "optB88-vdW": [2.5, 4.3, 5.5], "RPBE": [2.6, 4.3, 5.5], "range": [1.2, 1.0, 0.9], "range_without_RPBE": [1.2, 1.0, 0.9]}}}, "in_rev-vdW-DF2": {"apart": {"cyclo[CCCH2CH2CHCHCH2CH2]*": "C to 2 Ru (×4); H to 1 Ru (×2)", "O*": "O to 3 Ru", "cyclo[CCCH2CH2CHCHCH2CH]*": "C to 3 Ru (×2); C to 2 Ru; H to 1 Ru; C to 1 Ru (×2)", "OH*": "O to 3 Ru"}, "along_the_path": {"before": {"eV_against_the_top_on_the_structures_mesh": -1.25, "parting_C3–H5_Å": 1.15, "forming_H5–O19_Å": 2.79, "bonded": "C to 3 Ru (×2); C to 1 Ru (×2); H to 1 Ru (×2); C to 2 Ru; O to 3 Ru"}, "top": {"eV_against_the_top_on_the_structures_mesh": 0.0, "parting_C3–H5_Å": 1.41, "forming_H5–O19_Å": 1.36, "bonded": "C to 3 Ru (×2); C to 1 Ru (×2); C to 2 Ru; H to 1 Ru; O to 2 Ru"}, "after": {"eV_against_the_top_on_the_structures_mesh": -0.85, "parting_C3–H5_Å": 3.6, "forming_H5–O19_Å": 0.97, "bonded": "C to 3 Ru (×2); C to 1 Ru (×2); C to 2 Ru; H to 1 Ru; O to 3 Ru"}}, "at_the_top": {"bonds_to_the_slab_Å": {"C1–Ru(s)": [2.13, 2.22, 2.26], "C2–Ru(s)": [2.09, 2.11, 2.17], "C3–Ru(s)": [2.3], "C9–Ru(s)": [2.21], "C11–Ru(s)": [2.18, 2.37], "H12–Ru(s)": [1.9], "O19–Ru(s)": [2.03, 2.05]}, "own_bonds_Å": {"C1–C2": 1.45, "C2–C3": 1.48, "C3–C6": 1.53, "C6–C9": 1.52, "C9–C11": 1.49, "C11–H12": 1.17, "C11–C13": 1.55, "C1–C16": 1.52, "C13–C16": 1.55}, "bader_charge_e": -1.59, "bader_charges_e": {"C1": -0.33, "C2": -0.4, "C3": -0.18, "C6": 0.05, "C9": -0.13, "C11": -0.19, "C13": 0.04, "C16": 0.06, "O19": -0.91}, "work_function_eV": {"clean": 5.3, "with_it": 4.33}, "d_band_centre_of_the_bonded_atoms_when_clean_eV": -1.46, "largest_move_of_a_slab_atom_Å": 0.18, "wavenumbers_cm-1": "1533i 129 153 170 203 229 256 270 290 319 330 383 441 449 473 510 525 596 649 672 728 745 806 843 864 869 923 955 977 1003 1037 1078 1100 1149 1155 1163 1173 1186 1216 1254 1270 1279 1311 1353 1382 1399 1421 1439 2223 2856 2863 2910 2917 2935 2948 2964 2990", "structure_Å": "C1 0.00 0.00 1.58; C2 0.16 1.42 1.39; C3 0.02 2.62 2.25; H4 0.90 2.75 2.91; H5 0.13 3.94 1.77; C6 -1.33 2.79 2.96; H7 -1.29 2.26 3.94; H8 -1.47 3.86 3.19; C9 -2.52 2.29 2.16; H10 -3.46 2.70 2.57; C11 -2.60 0.82 1.92; H12 -3.74 0.56 1.89; C13 -2.07 -0.24 2.92; H14 -2.51 -1.21 2.63; H15 -2.44 -0.02 3.94; C16 -0.53 -0.41 2.95; H17 -0.07 0.23 3.73; H18 -0.27 -1.45 3.19; O19 0.11 5.29 1.62; Ru(s) 1.57 0.61 0.08; Ru(s) -1.40 0.62 0.11; Ru(s) 0.10 -1.62 0.08; Ru(s) 0.10 3.00 -0.02; Ru(s) -2.65 3.02 0.08; Ru(s) -3.98 0.64 0.00; Ru(s) -1.22 5.33 0.06; Ru(s) 1.41 5.34 0.06"}}, "run_times": ["a search for a fragment's poses with the learned potential PET-MAD (82 atoms): 673 s on 16 vCPUs (Intel Xeon).", "a search for a step's saddles with the learned potential PET-MAD (83 atoms): 1,758 s on 16 vCPUs (Intel Xeon).", "rev-vdW-DF2 search for a saddle and its ends in our DFT code, with the learned potential PET-MAD choosing the steps (83 atoms): 1,236 s on 16 vCPUs (Intel Xeon).", "rev-vdW-DF2 relaxation of a slab in our DFT code (64 atoms): 29 s on 16 vCPUs (AMD EPYC).", "rev-vdW-DF2 single point on a slab in our DFT code, with a search for lower electronic states, 3 runs (64 to 83 atoms): 18 to 520 s each on 16 vCPUs (AMD EPYC, Intel Xeon).", "r²SCAN+rVV10 single point on a slab in our DFT code, with a search for lower electronic states, 2 runs (64 to 83 atoms): 115 to 255 s each on 16 vCPUs (AMD EPYC, Intel Xeon).", "optB88-vdW single point on a slab in our DFT code, with a search for lower electronic states, 2 runs (64 to 83 atoms): 35 to 124 s each on 16 vCPUs (AMD EPYC).", "RPBE single point on a slab in our DFT code, with a search for lower electronic states, 2 runs (64 to 83 atoms): 31 to 73 s each on 16 vCPUs (AMD EPYC).", "searches for saddles and their ends with a learned potential, and not DFT (83 atoms): 18 s on one shared H100.", "rev-vdW-DF2 force constants of an adsorbate by finite differences in our DFT code, 4 runs (83 atoms): 883 to 2,670 s each on 16 vCPUs (Intel Xeon)."]}